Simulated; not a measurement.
{"formula": "Sr2Cu2Sn3", "space_group": "Cmcm", "property": "Mössbauer parameters", "of": {"nucleus": "119Sn"}, "method": {"name": "r²SCAN", "program": "dft", "known_error": "In our tests its isomer shifts missed 27 measured ones by 0.12 mm/s on average, and its splittings were typically a quarter off, and too large for tin(II)."}, "notes": ["The parameters are for atoms at rest. Velocities are for the γ ray of 23.87 keV. The splitting has the sign of eQVzz, for the excited level's tabulated quadrupole moment Q of −132 mb (Stone, IAEA, INDC(NDS)-0833, 2021). A site's number counts its element's sites in the structure's order.", "The isomer shift is against CaSnO₃ or SnO₂, from the density at the nucleus by a straight line that is fitted to the measured shifts of 27 sites. How well it ranks similar crystals hasn't been tested.", "Spin–orbit coupling is left out, which can move the gradients at and beside Sn. In our tests it moved some heavy elements' by next to nothing, and Bi's in Bi₂Se₃ by over half."], "values": {"sites": {"Sn1": {"isomer_shift_mm_per_s": 1.87, "quadrupole_splitting_mm_per_s": -0.77, "Vzz_1e21_V_per_m2": 9.33, "asymmetry": 0.05, "Vzz_axis": "along c"}, "Sn2": {"isomer_shift_mm_per_s": 2.0, "quadrupole_splitting_mm_per_s": -0.66, "Vzz_1e21_V_per_m2": 7.31, "asymmetry": 0.78, "Vzz_axis": "at 57° to its shortest bond (to Cu)"}}, "mean_isomer_shift_mm_per_s": 1.96}, "structure": {"cell": {"a": 4.769, "b": 20.233, "c": 7.354}, "sites": [["Sr", "4c", 0, 0.0528, 0.25], ["Sr", "4c", 0, 0.8354, 0.25], ["Cu", "8f", 0, 0.3112, 0.5774], ["Sn", "4c", 0, 0.2238, 0.25], ["Sn", "8f", 0, 0.4326, 0.06]], "relaxed_in": "r²SCAN", "starting_structure": "a calculated one from the Alexandria database"}, "ground_state": {"method": "r²SCAN", "program": "dft", "energy_above_hull_meV_per_atom": 85, "magnetic_order": "none"}, "notes_on_the_results": {"notes": ["By Löwdin's projections, Sn1's valence shell holds 1.44 s and 3.22 p electrons, of which the p orbital along the axis of Vzz holds 1.01 electrons, and the two across it 1.11 each on average; Sn2's valence shell holds 1.33 s and 2.93 p electrons, of which the p orbital along the axis of Vzz holds 0.87 electrons, and the two across it 1.03 each on average. These counts move charge from anions to cations, so they compare only between sites with like neighbours, and to about 0.03 electron. In our tests an imbalance of under 0.2 electron followed the gradient poorly. In a few test crystals an s electron was worth about +3.6 mm/s of shift, and a p electron −0.4."]}, "run_times": {"this_property": ["r²SCAN single point with electric field gradients, 2 runs (14 atoms): 28 s (288 k-points) and 43 s (560 k-points) on 16 vCPUs (Intel Xeon).", "r²SCAN single point (14 atoms, 288 k-points): 50 s on 16 vCPUs (Intel Xeon).", "Together these used 32 vCPU-minutes."]}}